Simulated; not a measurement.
{"formula": "RbK5I6", "space_group": "C2/m", "property": "Bader charges", "method": {"name": "r²SCAN+rVV10, with Bader's analysis of the density", "program": "our DFT code", "known_error": "In our tests on over 100 crystals, our DFT code's and VASP's mean charges of an element differed by 0.01 e in the median, and by about 0.3 e at most, in perchlorates, where our DFT code's match a calculation with all the electrons."}, "notes": ["A Bader charge is not an oxidation state: in a salt it's usually smaller, and in an alloy it also counts how the atoms share the space.", "Our own script averages the atoms' charges, and gives any maximum of the density on a bond between two like atoms of a non-metal or metalloid to those atoms.", "The values leave out spin–orbit coupling.", "The remaining notes are on the crystal's structure and ground state.", "The gap of a halide in r²SCAN+rVV10 is typically 25 to 35% too narrow, by our tests.", "With spin–orbit coupling a gap in r²SCAN+rVV10 is usually too narrow, so it needn't be nearer the real one than the gap without."], "values": {"mean_charges_e": {"Rb": 0.81, "K": 0.83, "I": -0.83}, "mean_basin_volumes_Å3": {"Rb": 29.7, "K": 23.1, "I": 63.4}}, "structure": {"cell": {"a": 8.644, "b": 14.969, "c": 8.642, "beta": 109.49}, "sites": [["Rb", "2a", 0, 0, 0], ["K", "2d", 0, 0.5, 0.5], ["K", "4g", 0, 0.3327, 0], ["K", "4h", 0, 0.1646, 0.5], ["I", "4i", 0.256, 0, 0.7467], ["I", "8j", 0.2449, 0.3299, 0.7457]], "relaxed_in": "r²SCAN+rVV10", "starting_structure": "a calculated one from the Alexandria database"}, "ground_state": {"method": "r²SCAN+rVV10", "program": "our DFT code", "energy_above_hull_meV_per_atom": 1, "magnetic_order": "none"}, "run_times": {"this_property": ["Our DFT code, r²SCAN+rVV10 single point with Bader charges (12 atoms, 100 k-points): 28 s on 16 vCPUs (Intel Xeon)."]}}